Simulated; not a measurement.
{"what": "The passage of one Cd atom through monolayer h-BN with a four-atom hole (one N and its three neighbours).", "series": ["Metals through monolayer h-BN with a four-atom hole (one N and its three neighbours) (the metal changes)", "Cd through openings in monolayer h-BN (the opening changes)"], "method": "Plane-wave PAW DFT in our DFT code, with a smooth cutoff about 510 eV, Gaussian smearing of 0.01 eV, a dipole correction and a search for lower electronic states at each minimum and top. Structures, and every value that names no other method, are from r²SCAN+rVV10 on Γ alone, at its own lattice constant. The values of HSE06+rVV10, rev-vdW-DF2, RPBE are single points at those structures, and not their own minima or saddles. HSE06's rVV10 has our DFT code's own fitted damping. RPBE has no dispersion. The periodic cell is neutral, with one guest, and the sheet free-standing, with no substrate, metal film or field. Energies are static, with no zero-point or thermal terms, and with collinear spin and no spin–orbit coupling.", "search": "The learned potential PET-MAD-S 1.6 proposed the structures: it dropped the atom on up to ten spots of each face (or of one, where they're alike) and put it at 16 random places in the sheet, all within 3.1 Å of the defect's middle. The minima and tops given here were then relaxed in r²SCAN+rVV10, with every atom free and the cell fixed, the tops by a climbing elastic band. The atom was also dropped into the widest channel in r²SCAN+rVV10 itself. The path is the lowest over all those hops, which may be joined through copies by symmetry. Hops that looked far lower than the highest weren't climbed. No path was tried on which the atom stays behind in place of one of the sheet's, so a lower route may exist.", "lab_check": "The barriers are unchecked, as we found no measured one for a metal's passage through a known opening. Against related measurements, mostly on supported sheets or bulk crystals, r²SCAN+rVV10 missed two of our marks. Taking a top under the free atom's energy plus 0.3 eV as passable, it gave 4 of 5 reported outcomes (3 of them inferred with DFT's help), but not the only one that was blocked, Au at bilayer silica. For K on graphene it gave a binding 46% (0.46 eV) stronger, and a height just over 7% lower, than those on graphite, against marks of 25% and 7%. It met our marks on 6 bond lengths in graphene's holes (1.2% off on average; 4 are EXAFS fits of N-doped carbon powders) and on adatoms' sites and magnetism (5 of 6 right, but not Co's site).", "known_errors": "The search can miss a lower path or minimum. A second one, with other random starts and twice the effort, moved 5 of 58 random cases' barriers by over 0.1 eV: one down by 0.4 eV (53%), and four up by 8 to 14%. Another learned potential led DFT to a barrier over 0.1 eV lower in 2 of 27 (by 4 to 5%), and to such a deeper minimum in 1 of 28 (by 7% of its binding). Cells about twice as large moved 10 barriers by 0.05 eV on average (1.5% of their mean, but 45% of the smallest), and their binding energies by up to 7%, though the cases that depend most on the k-mesh weren't among them. In 4 cases VASP, on the same structures, differed by up to 0.02 eV in the barrier (at most 8%) and up to 0.13 eV in the binding energy (29% of that one).", "definitions": "A minimum counts if the guest has pulled none of the sheet's atoms from its place and lies within 3.9 Å of the defect's axis, or else only where no other was found. A landing is the lowest such one that an atom dropped from that side relaxed into, which can lie within the sheet, or at which the proposed paths stopped at over 0.5 Å from the middle on that side, if the way from there has the same top. A barrier is the path's top over that landing, so it leaves out the energy to get away again afterwards. The binding energy is the free atom's and the empty sheet's, less that of the deepest minimum that counts, which needn't lie on the path. A height is over the sheet's middle plane, as that lies about the atom. The solid metal is hcp Cd.", "empty_sheet": {"cell": "B33N35", "unstrained_lattice_constant_A": 2.499, "faces_are_alike": true, "widest_straight_channel_radius_to_the_nuclei_A": 2.3, "buckling_A": 0.0, "cell_moment_muB": {"r²SCAN+rVV10": 0.0, "HSE06+rVV10": 0.0, "rev-vdW-DF2": 0.0, "RPBE": 0.0}, "highest_filled_and_lowest_empty_level_from_the_upper_vacuum_eV": {"r²SCAN+rVV10": [-5.93, -3.62], "HSE06+rVV10": [-6.51, -3.04]}, "about": "This is the lowest form that was found from starts near the plain cut. One whose atoms have hopped to other sites could be lower.", "largest_move_as_the_opening_relaxed_A": 0.48}, "free_atom_moment_muB": {"r²SCAN+rVV10": 0.0, "HSE06+rVV10": 0.0, "rev-vdW-DF2": 0.0, "RPBE": 0.0}, "outcome": "From above the atom relaxes as far as it does from below, so no barrier was found on the way in. What holds it back is the depth of its minimum. In r²SCAN+rVV10 the opening holds the atom 4.1 eV more tightly than the perfect sheet does, so getting away costs more than passing.", "energies": {"barrier_from_above_eV": {"r²SCAN+rVV10": 0.0}, "binding_energy_eV": {"r²SCAN+rVV10": 4.25, "HSE06+rVV10": 3.78, "rev-vdW-DF2": 2.65, "RPBE": 1.86}, "deepest_minimum_over_the_solid_metal_eV": {"r²SCAN+rVV10": -2.92}, "deepest_minimum_over_an_adatom_on_the_perfect_sheet_eV": {"r²SCAN+rVV10": -4.07, "HSE06+rVV10": -3.61, "rev-vdW-DF2": -2.52, "RPBE": -1.98}}, "agreement": {"binding_energy": "The 4 functionals span 2.39 eV (56% of r²SCAN+rVV10's value), and agree on the sign."}, "landing_from_above": {"height_A": -0.02, "nearest_neighbours_A": {"N": [2.45, 2.47, 2.5, 2.51, 2.57, 2.6]}, "guest_hirshfeld_moment_muB": 0.0, "guest_bader_charge_e": 1.25, "largest_move_of_a_sheet_atom_A": 0.57, "cell_moment_muB": {"r²SCAN+rVV10": 2.0, "HSE06+rVV10": 2.0, "rev-vdW-DF2": 2.0, "RPBE": 2.0}, "highest_filled_and_lowest_empty_level_from_the_upper_vacuum_eV": {"r²SCAN+rVV10": [-6.04, -5.6], "HSE06+rVV10": [-6.59, -5.52]}}, "structures": {"about": "Cartesian positions in Å, from r²SCAN+rVV10, of the guest and of 24 of the sheet's atoms about its way.", "cell": [[14.996, 0.0, 0.0], [-7.498, 12.987, 0.0], [0.0, 0.0, 14.0]], "empty": ["B -2.51 2.80 0.00", "N -1.40 1.83 0.00", "N -2.48 4.26 0.00", "B 1.17 -3.57 0.00", "N 0.89 -2.13 0.00", "N 2.29 0.29 0.00", "B 0.00 2.41 0.00", "N 1.40 1.83 0.00", "N 0.00 4.07 0.00", "B 2.09 -1.20 0.00", "N 3.52 -2.03 0.00", "B 3.68 0.77 0.00", "N 4.93 0.02 0.00", "B 2.51 2.80 0.00", "N 3.78 2.18 0.00", "N 2.48 4.26 0.00", "N -3.52 -2.03 0.00", "B -3.68 0.77 0.00", "N -2.29 0.29 0.00", "N -3.78 2.18 0.00", "B -1.17 -3.57 0.00", "N 0.00 -4.37 0.00", "B -2.09 -1.20 0.00", "N -0.89 -2.12 0.00"], "landing_from_above": ["Cd 0.01 0.03 0.00", "B -2.51 2.88 0.18", "N -1.26 2.24 0.38", "N -2.51 4.33 0.18", "B 1.24 -3.60 0.20", "N 1.31 -2.19 0.38", "N 2.51 -0.05 -0.17", "B 0.00 2.86 0.13", "N 1.22 2.16 -0.02", "N 0.00 4.33 0.11", "B 2.48 -1.44 0.08", "N 3.75 -2.17 0.07", "B 3.71 0.72 -0.15", "N 4.99 0.00 -0.12", "B 2.47 2.84 -0.09", "N 3.74 2.16 -0.15", "N 2.49 4.31 -0.07", "N -3.74 -2.16 -0.12", "B -3.71 0.73 -0.07", "N -2.46 0.00 -0.15", "N -3.75 2.16 0.04", "B -1.23 -3.58 -0.05", "N 0.00 -4.33 0.06", "B -2.48 -1.43 -0.13", "N -1.23 -2.13 -0.14"]}, "run_times": ["relaxation with r²SCAN+rVV10 in our DFT code (2 atoms): 4 s on 8 vCPUs (AMD EPYC).", "starting structures, relaxed by the learned potential PET-MAD-S 1.6 (68 atoms): 63 s on 4 vCPUs (AMD EPYC).", "r²SCAN+rVV10 relaxations in our DFT code, with searches for lower electronic states, 22 runs (68 to 69 atoms): 26 to 485 s each on 16 vCPUs (AMD EPYC, Intel Xeon).", "a search for resting places and paths, by the learned potential PET-MAD-S 1.6 (69 atoms): 130 s on 8 vCPUs (AMD EPYC).", "single points in our DFT code, with searches for lower electronic states, by r²SCAN+rVV10, rev-vdW-DF2, RPBE, 3 runs (1 to 69 atoms): 33 to 214 s each on 16 vCPUs (AMD EPYC, Intel Xeon).", "HSE06+rVV10 single point in our DFT code, started from r²SCAN+rVV10's, with searches for lower electronic states (69 atoms): 26 s on one H100.", "HSE06+rVV10 single point in our DFT code, started from r²SCAN+rVV10's, with searches for lower electronic states, 2 runs (1 to 68 atoms): 11 to 16 s each on one H200.", "r²SCAN+rVV10 relaxation of the solid metal in our DFT code (2 atoms): 16 s on 8 vCPUs (Intel Xeon)."]}